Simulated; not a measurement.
{"formula": "LiSm2FeO6", "space_group": "R-3", "property": "relaxed structure and formation energy", "method": {"name": "r²SCAN+U (U = 2.5 eV on Fe)", "program": "our DFT code", "known_error": "On oxides and halides with a U in our tests, it missed measured formation enthalpies by 0.03 eV per atom and volumes by 1% on average. Its competing phases and elements may have used any of our builds. Put on one zero, their energies agreed within 0.13 meV per atom in nine of ten, but about one magnetic run in fifty ended in another state."}, "notes": ["A learned potential took the relaxation's first steps, and DFT finished it. No distortion of lower symmetry was looked for, except any that an order of spins or orbitals brings, so the crystal may be unstable against one.", "The hull is built from a list of measured and predicted phases of these elements, in the same method. Most of those were relaxed by a learned potential and then loosely by DFT, which in a few left the potential's cell as it was.", "The energies of the metals with a U, and of O₂, F₂ and Cl₂, each have a shift that is fitted to measured formation enthalpies.", "Through its 6 O, Li shares faces with 2 Sm, edges with 6 Sm, and corners with 6 Fe. Through its 9 O, Sm shares faces with 1 Li and 1 Fe, edges with 3 Li, 6 Sm and 3 Fe, and corners with 6 Sm. Through its 6 O, Fe shares faces with 2 Sm, edges with 6 Sm, and corners with 6 Li.", "The formation energy is relative to bcc Li, rhombohedral Sm, Fe's fitted energy and O₂'s fitted energy.", "Our list of phases has no other structure of this formula, so none was compared.", "Sm is calculated as trivalent, with its 4f electrons held in the core, so their moment and levels are left out. Its PAW file is pslibrary's, regenerated with an added f projector that was set by agreement with VASP.", "Holding 4f in the core leaves false steps in formation energy from one lanthanide to the next. In our tests against measurement, and relative to La₂O₃, the sesquioxides in plain r²SCAN are bound too weakly by 0.4 eV for each Pr, 0.25 for Nd and 0.1 for Sm, and too strongly by up to 0.1 for Tb to Er and 0.2 for Tm. Gd's and Lu's, with 4f in the valence, are 0.15 and 0.2 too weak on that scale. The steps are smaller in alloys. The energy above the hull mostly cancels these steps. A frozen 4f shell overstates the lanthanides' contraction. In our r²SCAN tests against measured cells, insulators' volumes were typically 2% too large with Pr or Nd and 1 to 2% too small with Dy to Tm, against 0.5% too large with Y, La or Lu. Sm's empty 4f level may really lie below the conduction band, and narrow the gap.", "Its gap is called direct or indirect in the zone of the magnetic cell, which is twice as large as the crystal's primitive cell and folds its bands.", "In our tests on oxides, the gap in r²SCAN with a U missed measured ones by 0.5 eV on average, and was about as often too wide as too narrow.", "r²SCAN+U can choose the wrong magnetic order, or give one to a crystal that really has none."], "values": {"formation_energy_eV_per_atom": -2.725, "energy_above_hull_meV_per_atom": 8, "band_gap_eV": 1.74, "gap_is_direct": false, "least_direct_gap_eV": 1.83, "density_g_per_cm3": 7.15, "volume_Å3_per_atom": 10.68, "magnetic_order_without_4f_moments": "antiferromagnetic", "kind_of_order_is_decided_in_this_method": true, "net_moment_without_4f_moments_μB_per_formula_unit": 0.0, "dimensions_of_bonding": 3, "is_polar": false, "nearest_neighbours_Å": {"Fe–O": 1.84, "Li–O": 2.0, "Sm–O": 2.32}, "neighbours": {"Li": "6 O at 2.00 Å [LiO₆ octahedron, angles 86 to 94°]", "Sm": "9 O (3 at 2.32, 3 at 2.61 and 3 at 2.70 Å) [3 more O at 3.09 Å]", "Fe": "6 O at 1.84 Å [FeO₆ octahedron]", "O": "1 Fe at 1.84 Å, 1 Li at 2.00 Å and 3 Sm (1 at 2.32, 1 at 2.61 and 1 at 2.70 Å)"}, "shortest_distances_of_other_pairs_Å": {"Sm–Fe": 3.16, "Li–Sm": 3.17, "Sm–Sm": 3.76, "Li–Fe": 3.77}, "lowest_mixture_of_other_formulas": [{"formula": "Sm2O2(O2)", "space_group": "C2/m", "share_of_atoms": 0.45, "formation_energy_eV_per_atom": -3.254, "structure_is_by_analogy": true}, {"formula": "Li2FeO3", "space_group": "P-1", "share_of_atoms": 0.3, "formation_energy_eV_per_atom": -1.86, "structure_is_from": "the Materials Project"}, {"formula": "SmFeO3", "space_group": "Pnma", "share_of_atoms": 0.25, "formation_energy_eV_per_atom": -2.844, "structure_is_from": "the Materials Project"}], "energy_above_that_mixture_meV_per_atom": 8}, "structure": {"cell": {"a": 5.408, "c": 12.647}, "sites": [["Li", "3a", 0, 0, 0], ["Sm", "6c", 0, 0, 0.2503], ["Fe", "3b", 0, 0, 0.5], ["O", "18f", 0.0192, 0.439, 0.2489]], "relaxed_in": "r²SCAN+U (U = 2.5 eV on Fe)", "before_relaxation": {"source": "a guess, made by putting other elements into another crystal's structure, and relaxing or resizing it with learned potentials", "space_group": "R-3", "cell": {"a": 5.416, "c": 12.665}, "sites": [["Li", "3a", 0, 0, 0], ["Sm", "6c", 0, 0, 0.2512], ["Fe", "3b", 0, 0, 0.5], ["O", "18f", 0.0206, 0.4336, 0.2496]]}}, "notes_on_the_results": {"notes": ["The relaxed crystal is itself among the listed phases, one built by analogy with a form of LiLa₂FeO₆.", "Occupations of the d shells' natural orbitals, out of 1 for each spin, with U = 2.5 eV on Fe: Fe, majority 1.00 × 3, 0.68 × 2 and minority 0.45 × 2, 0.21, 0.20 × 2."]}, "run_times": {"relaxation_and_ground_state": ["The learned potential PET-OMat, first guess at the structure, which DFT may not use (10 atoms): 9 s on 4 vCPUs (Intel Xeon).", "Our DFT code, r²SCAN+U single point, 9 runs (spin-polarised): from 8 s (10 atoms, 98 k-points) to 35 s (20 atoms, 32 k-points, light settings) on 4 vCPUs (Intel Xeon), summing to 3.1 min.", "Our DFT code, r²SCAN+U single point, 5 runs (spin-polarised): from 8 s (20 atoms, 81 k-points, light settings) to 29 s (20 atoms, 216 k-points) on 16 vCPUs, summing to 79 s.", "Our DFT code, r²SCAN+U relaxation (10 atoms, 98 k-points, spin-polarised, 6 steps): 5 s on 16 vCPUs (AMD EPYC).", "Our DFT code, r²SCAN+U single point (10 atoms, 4×4×4 k-mesh, light settings): 9 s on 4 vCPUs (Intel Xeon).", "Our DFT code, r²SCAN+U single point with band energies, 2 runs (20 atoms, 216 k-points, spin-polarised): 15 s (bands at 29 k-points) and 20 s (bands at 154 k-points) on 16 vCPUs (AMD EPYC).", "Together these used 45 vCPU-minutes."]}}